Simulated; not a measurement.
{"formula": "Rb2W3O9(TeO3)", "space_group": "P31c", "property": "vacancy", "of": {"defect": "O vacancy", "site": ["O", "6c", 0.1322, 0.2616, 0.8811], "charge": 0}, "method": {"name": "r²SCAN supercell, relaxed in a fixed cell", "program": "dft", "known_error": "In 25 pure metals the vacancy's energy was 0.3 eV from the measured one on average and up to 1.1 eV off, and O's in twelve oxides 0.8 eV and up to 1.9; no alloy or metallic compound was checked, and of magnetic compounds only two oxides, whose O vacancies were 0.3 and 0.9 eV too high."}, "notes": ["It is in a supercell of 108 atoms that repeats every 12.7 Å.", "In the compound the chemical potential of O is at most its element's, and wherever it is lower, the vacancy costs less by as much.", "Only the neutral defect was calculated, though in a crystal with a gap a charged one may cost less.", "An element's sites are numbered in the order in which the structure lists them.", "The values leave out spin–orbit coupling.", "The remaining notes are on the crystal's structure and ground state.", "In a wide-gap oxide of Ti, V, Nb, Ta, Mo or W, the gap in r²SCAN is typically 0 to 15% below the measured edge of absorption, by our tests.", "With spin–orbit coupling a gap in r²SCAN is usually too narrow, so it needn't be nearer the real one than the gap without."], "caution": "The crystal's structure or ground state is in some doubt; see the notes after the results.", "structure": {"cell": {"a": 7.315, "c": 12.216}, "sites": [["Rb", "2b", "1/3", "2/3", 0], ["Rb", "2b", "1/3", "2/3", 0.3826], ["W", "6c", 0.1452, 0.339, 0.7137], ["Te", "2a", 0, 0, 0.4549], ["O", "6c", 0.0881, 0.5487, 0.7534], ["O", "6c", 0.1273, 0.248, 0.2033], ["O", "6c", 0.1322, 0.2616, 0.8811], ["O", "6c", 0.1941, 0.3932, 0.5743]], "relaxed_in": "r²SCAN", "starting_structure": "a measured one from the Crystallography Open Database"}, "values": {"formation_energy_with_its_atom_put_in_its_element_eV": 3.2, "the_same_with_no_atom_moved_eV": 3.81, "element_as": "O₂ molecules", "change_of_net_moment_muB": 0.0}, "ground_state": {"method": "r²SCAN", "program": "dft", "energy_above_hull_meV_per_atom": 0, "magnetic_order": "none"}, "notes_on_the_results": {"notes": ["Of the sites that DFT relaxed, the cheapest is O3.", "Relaxing moves the nearest atoms: 1 Te by 0.36 Å inwards; 1 W by 0.13 Å outwards. The distances that shorten by 0.4 Å or more, to under 3.6 Å, are 2 O–Rb from 3.79 to 3.22 Å and 1 O–Rb from 4.09 to 3.59 Å.", "The crystal's gap in r²SCAN is 3.22 eV, and the vacancy leaves 2.0 electrons in it, about 1.8 eV above the valence band.", "A learned potential (PET-OMat) gave DFT its first guesses, and looked for other minima only at other sites. From the undistorted crystal, DFT reached the same energy. Also relaxed: O4 from its first guess, 1.00 eV higher (its largest move is Te's 0.76 Å, its shortest new contact is O–Te at 1.95 Å and its highest filled level lies about 2.5 eV above the valence band); O4 from the undistorted crystal, 1.04 eV higher (its largest move is Te's 0.77 Å, its shortest new contact is O–Te at 1.95 Å and its highest filled level lies about 2.6 eV above the valence band); O2 from a pushed guess, 1.22 eV higher (its largest move is O's 2.03 Å, its shortest new contact is O–Te at 1.89 Å and its highest filled level lies about 2.9 eV above the valence band); O2 from the undistorted crystal, 1.79 eV higher; O1 from the undistorted crystal, 1.99 eV higher.", "The remaining notes are on the crystal's structure and ground state.", "The crystal's relaxation moved far from the starting structure.", "The ground state's band edges weren't searched for again with spin–orbit coupling, so its gap with that may be too wide."]}, "run_times": {"this_property": ["The learned potential PET-OMat, relaxations of a supercell with a vacancy (107 atoms, 4 defect positions): 7.1 min on 16 vCPUs (AMD EPYC).", "r²SCAN relaxation in a fixed cell, 14 runs (4 k-points): from 55 s (107 atoms, 10 steps) to 4.6 min (107 atoms, spin-polarised, 12 steps) on 16 vCPUs, summing to 33 min.", "r²SCAN single point, 31 runs (107 atoms): from 24 s (4 k-points) to 2.2 min (4 k-points, spin-polarised) on 16 vCPUs, summing to 30 min.", "r²SCAN single point, 2 runs (36 atoms): 18 s (12 k-points) and 42 s (48 k-points) on 4 vCPUs (Intel Xeon).", "Together these used 19 vCPU-hours.", "Its runs, timed or not, include those on the perfect crystal, but not any shared ones behind its element's energy."]}}